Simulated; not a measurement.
{"formula": "Tl2SrPaBr8", "space_group": "P2/m", "property": "effective masses", "method": {"name": "r²SCAN+rVV10 without spin–orbit coupling or phonons, as the bare bands' conductivity masses, averaged over each edge's carriers at 300 K", "program": "The DFT code and BoltzTraP2 26.3.1"}, "notes": ["A carrier's mass is the harmonic mean over directions.", "The distance to the next band is the least at one k-point, among the states within 0.1 eV of the edge.", "A density-of-states mass is that of one band with both spins which would hold as many carriers.", "The moments are held in their order, which a real crystal may have lost at 300 K. Another order, even of nearly the same energy, can halve or double a heavy mass.", "Values are capped at 50 mₑ. A heavier mass is only rough, and the interpolation's noise can make it far too light.", "In reality an actinide's 5f bands are much changed by spin–orbit coupling and by correlation, which are left out, so the figures for any edge that is made of them are only a rough guide.", "Coordinates of k are in the reciprocal axes of the conventional cell.", "The remaining notes are on the crystal's structure and ground state.", "Few compounds of Pa have been made, so a missing competing phase is likelier than usual.", "A partly filled 5f shell has several states in r²SCAN, and a calculation can end in one that is up to 0.1 eV per atom above the lowest, with another gap and another ranking of the magnetic orders.", "r²SCAN puts the filled 5f levels of protactinium too high and the empty ones too low, so the real gap may be much wider than r²SCAN's, as it was by 1.5 to 2 eV in our tests of three dioxides.", "With spin–orbit coupling a gap in r²SCAN+rVV10 is usually too narrow, so it needn't be nearer the real one than the gap without.", "r²SCAN+rVV10 can choose the wrong magnetic order, or give one to a crystal that really has none."], "caution": "Some of these results are doubtful; see the notes after them.", "structure": {"cell": {"a": 7.57, "b": 9.051, "c": 6.739, "beta": 95.12}, "sites": [["Tl", "2i", 0, 0.2468, 0], ["Sr", "1g", 0.5, 0, 0.5], ["Pa", "1h", 0.5, 0.5, 0.5], ["Br", "2m", 0.2736, 0, 0.1167], ["Br", "2n", 0.3062, 0.5, 0.1349], ["Br", "4o", 0.2735, 0.2713, 0.6165]], "relaxed_in": "r²SCAN+rVV10", "starting_structure": "a calculated one from the Alexandria database"}, "values": {"electron_mass_mₑ": 9.9, "electron_masses_by_direction_mₑ": {"along b": 4.0, "along [10−1]": 30, "at 5° from [101]": "over 50"}, "electron_density_of_states_mass_mₑ": 7.1, "effective_density_of_conduction_states_at_300_K_per_cm3": 4.7e+20, "conduction_bottom_at": "zone-boundary point k = (0, 0.5, 0.5)", "distance_to_the_next_conduction_band_of_its_spin_eV": 0.0, "distance_to_the_conduction_bottom_of_the_other_spin_eV": 0.48, "hole_mass_mₑ": "over 50", "hole_masses_by_direction_mₑ": {"at 6° from c": "over 50", "at 6° from the normal to the bc plane": "over 50", "along b": "over 50"}, "hole_density_of_states_mass_mₑ": 18, "effective_density_of_valence_states_at_300_K_per_cm3": 1.9e+21, "valence_top_at": "zone-boundary point k = (0, 0.5, 0)", "distance_to_the_next_valence_band_of_its_spin_eV": 1.28, "distance_to_the_valence_top_of_the_other_spin_eV": 1.27}, "ground_state": {"method": "r²SCAN+rVV10", "program": "dft", "energy_above_hull_meV_per_atom": 86, "magnetic_order": "ferromagnetic", "kind_of_order_is_decided_in_this_method": false}, "notes_on_the_results": {"notes": ["Electrons, whose edge lies at the zone-boundary point k = (0, 0.5, 0.5): 3.95 mₑ along b, 30.5 along [10−1] and 62 at 5° from [101], with a harmonic mean of 9.93. Their density-of-states mass, that of one band with both spins which would hold as many carriers as all their valleys do, is 7.07 mₑ. At the edge's own wavevector, the next band of its spin lies 0.12 eV higher. Among the states within 0.1 eV of the edge, that vertical distance falls to zero. The other spin's edge lies about 0.48 eV higher.", "The valence band comes within 0.02 eV of its top at the zone-boundary point k = (0, 0.5, 0.5) too.", "Holes, whose edge lies at the zone-boundary point k = (0, 0.5, 0): 3100 mₑ at 6° from c, 5700 at 6° from the normal to the bc plane and 20000 along b, with a harmonic mean of 5500. Their band comes within 0.02 eV of that edge at the zone-boundary point k = (0, 0.5, 0.5), where the gap counts as direct. Their density-of-states mass, that of one band with both spins which would hold as many carriers as all their valleys do, is 18.1 mₑ. At the edge's own wavevector, the next band of its spin lies 1.49 eV lower. Among the states within 0.1 eV of the edge, that vertical distance falls to about 1.28 eV. The other spin's edge lies about 1.27 eV lower.", "The gap of these bands, 1.16 eV, is well under HSE06's, 3.27, so their edges may be other states than the real ones, or have other shapes.", "The remaining notes are on the crystal's structure and ground state.", "The crystal's relaxation moved far from the starting structure.", "Started from a learned potential's guess instead, DFT relaxes the crystal into another form, with space group P2/m and 37.65 Å³ per atom, which is 8 meV per atom lower, and which the energy above the hull doesn't count.", "The ground state's moments on protactinium are the spins alone, without the orbital moments that spin–orbit coupling brings. The real moments on protactinium, and their order, may be quite different, or they may vanish.", "The magnetic order is undecided, since the lowest states are too close to rank with confidence."], "on_the_method": {"known_error": "We have no test on magnets or on bands as narrow as its electrons' and holes', whose masses depend strongly on the functional, and whose real carriers often hop as small polarons."}}, "run_times": {"this_property": ["r²SCAN+rVV10 single point with band energies, 4 runs (12 atoms, 80 k-points, spin-polarised): from 33 s to 77 s (both of those: bands at 320 k-points) on 16 vCPUs, summing to 3.9 min.", "BoltzTraP2, band interpolation and Boltzmann transport (12 atoms, 6 bands, 275 irreducible k-points): 4 s on 4 vCPUs (AMD EPYC).", "Together these used 62 vCPU-minutes."]}}